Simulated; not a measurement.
{"series": "Ions by the loss of Cl from SeOₙCl, in the gas", "what_changes": "the number of O ligands, n", "about": "These values are gathered from the members' own records, and the series may have further members that aren't given here. A pair of members is compared in the methods that have both. The methods disagree on it if two put it in opposite orders, each by more than any stated margin, and it's otherwise too close to tell if one is within that margin. Signs are counted likewise. A percentage is null where the mean size is within the margin. Agreement between methods doesn't show that they're right.", "quantities": [{"quantity": "the threshold at 0 K of dissociative attachment, with the electron on what is lost, in eV", "methods_and_checks": ["A threshold is the least energy that an electron has to bring for the parts at rest, with no barrier or resonance calculated, and a negative one means that the step gives out energy. Single points in PySCF, in a triple-zeta basis with diffuse functions (quadruple zeta for CCSD(T)), on ωB97X-D3(BJ) structures, with a shared spin–orbit shift and, unless the value is vertical, zero-point energy. A member may never have been made. Each ion has the lowest form that any start reached. Other isomers weren't searched for, and may lie lower. Thresholds of attachment aren't checked against measurements."], "members": [{"member": "e⁻ + SeCl → Se + Cl⁻", "ωB97M-V": -0.86, "PBE0-D3(BJ)": -0.7, "r²SCAN-D4": -0.72, "B2GP-PLYP-D3(BJ)": -0.9, "CCSD(T)": -0.92}, {"member": "e⁻ + SeOCl → SeO + Cl⁻", "ωB97M-V": -1.3, "PBE0-D3(BJ)": -1.15, "r²SCAN-D4": -1.17, "B2GP-PLYP-D3(BJ)": -1.36, "CCSD(T)": -1.29}, {"member": "e⁻ + SeO2Cl → SeO2 + Cl⁻", "ωB97M-V": -2.98, "PBE0-D3(BJ)": -2.65, "r²SCAN-D4": -2.63, "B2GP-PLYP-D3(BJ)": -3.08, "CCSD(T)": -3.07}], "agreement": {"margin": 0.05, "all methods": {"on_each_member's_sign": {"agree": 3, "disagree": 0}, "on_each_pair's_order": {"agree": 3, "disagree": 0}}, "PBE0-D3(BJ) against ωB97M-V": {"on_each_member's_sign": {"agree": 3, "disagree": 0}, "on_each_pair's_order": {"agree": 3, "disagree": 0}, "mean_difference": 0.213, "mean_absolute_difference_as_percent_of_the_mean_size": 12.5, "mean_absolute_difference_in_changes_between_members_as_percent_of_their_mean_size": 8.5}, "r²SCAN-D4 against ωB97M-V": {"on_each_member's_sign": {"agree": 3, "disagree": 0}, "on_each_pair's_order": {"agree": 3, "disagree": 0}, "mean_difference": 0.207, "mean_absolute_difference_as_percent_of_the_mean_size": 12.1, "mean_absolute_difference_in_changes_between_members_as_percent_of_their_mean_size": 10.4}, "B2GP-PLYP-D3(BJ) against ωB97M-V": {"on_each_member's_sign": {"agree": 3, "disagree": 0}, "on_each_pair's_order": {"agree": 3, "disagree": 0}, "mean_difference": -0.0667, "mean_absolute_difference_as_percent_of_the_mean_size": 3.9, "mean_absolute_difference_in_changes_between_members_as_percent_of_their_mean_size": 2.8}, "CCSD(T) against ωB97M-V": {"on_each_member's_sign": {"agree": 3, "disagree": 0}, "on_each_pair's_order": {"agree": 3, "disagree": 0}, "mean_difference": -0.0467, "mean_absolute_difference_as_percent_of_the_mean_size": 3.1, "mean_absolute_difference_in_changes_between_members_as_percent_of_their_mean_size": 4.7}}}, {"quantity": "the threshold at 0 K of dissociative ionisation, in eV", "methods_and_checks": ["A threshold is the least energy that an electron has to bring for the parts at rest, with no barrier or resonance calculated, and a negative one means that the step gives out energy. Single points in PySCF, in a triple-zeta basis with diffuse functions (quadruple zeta for CCSD(T)), on ωB97X-D3(BJ) structures, with a shared spin–orbit shift and, unless the value is vertical, zero-point energy. A member may never have been made. Each ion has the lowest form that any start reached. Other isomers weren't searched for, and may lie lower. The check that follows covers only the members that are marked as within it. On 16 measured thresholds of dissociative ionisation (of halomethanes, three hydrides and three carbonyls), ωB97M-V is off by a mean of 0.25 eV (2.1%), which passes the limit of 3% that was set beforehand, as do its trends."], "members": [{"member": "e⁻ + SeCl → Se⁺ + Cl + 2 e⁻", "ωB97M-V": 12.43, "PBE0-D3(BJ)": 12.54, "r²SCAN-D4": 12.63, "B2GP-PLYP-D3(BJ)": 12.24, "CCSD(T)": 12.19}, {"member": "e⁻ + SeOCl → SeO⁺ + Cl + 2 e⁻", "ωB97M-V": 12.28, "PBE0-D3(BJ)": 12.52, "r²SCAN-D4": 12.58, "B2GP-PLYP-D3(BJ)": 12.03, "CCSD(T)": 12.1}, {"member": "e⁻ + SeO2Cl → SeO2⁺ + Cl + 2 e⁻", "ωB97M-V": 12.17, "PBE0-D3(BJ)": 12.38, "r²SCAN-D4": 12.42, "B2GP-PLYP-D3(BJ)": 12.25, "CCSD(T)": 12.18}], "agreement": {"margin": 0.05, "all methods": {"on_each_member's_sign": {"agree": 3, "disagree": 0}, "on_each_pair's_order": {"agree": 0, "disagree": 1, "too_close_to_tell": 2}}, "PBE0-D3(BJ) against ωB97M-V": {"on_each_member's_sign": {"agree": 3, "disagree": 0}, "on_each_pair's_order": {"agree": 2, "disagree": 0, "too_close_to_tell": 1}, "mean_difference": 0.187, "mean_absolute_difference_as_percent_of_the_mean_size": 1.5, "mean_absolute_difference_in_changes_between_members_as_percent_of_their_mean_size": 50.0}, "r²SCAN-D4 against ωB97M-V": {"on_each_member's_sign": {"agree": 3, "disagree": 0}, "on_each_pair's_order": {"agree": 2, "disagree": 0, "too_close_to_tell": 1}, "mean_difference": 0.25, "mean_absolute_difference_as_percent_of_the_mean_size": 2.0, "mean_absolute_difference_in_changes_between_members_as_percent_of_their_mean_size": 38.5}, "B2GP-PLYP-D3(BJ) against ωB97M-V": {"on_each_member's_sign": {"agree": 3, "disagree": 0}, "on_each_pair's_order": {"agree": 1, "disagree": 1, "too_close_to_tell": 1}, "mean_difference": -0.12, "mean_absolute_difference_as_percent_of_the_mean_size": 1.4, "mean_absolute_difference_in_changes_between_members_as_percent_of_their_mean_size": 126.9}, "CCSD(T) against ωB97M-V": {"on_each_member's_sign": {"agree": 3, "disagree": 0}, "on_each_pair's_order": {"agree": 1, "disagree": 1, "too_close_to_tell": 1}, "mean_difference": -0.137, "mean_absolute_difference_as_percent_of_the_mean_size": 1.2, "mean_absolute_difference_in_changes_between_members_as_percent_of_their_mean_size": 96.2}}}, {"quantity": "the threshold at 0 K of dissociative attachment, with the electron on what remains, in eV", "methods_and_checks": ["A threshold is the least energy that an electron has to bring for the parts at rest, with no barrier or resonance calculated, and a negative one means that the step gives out energy. Single points in PySCF, in a triple-zeta basis with diffuse functions (quadruple zeta for CCSD(T)), on ωB97X-D3(BJ) structures, with a shared spin–orbit shift and, unless the value is vertical, zero-point energy. A member may never have been made. Each ion has the lowest form that any start reached. Other isomers weren't searched for, and may lie lower. Thresholds of attachment aren't checked against measurements."], "members": [{"member": "e⁻ + SeCl → Se⁻ + Cl", "ωB97M-V": 0.74, "PBE0-D3(BJ)": 0.82, "r²SCAN-D4": 0.79, "B2GP-PLYP-D3(BJ)": 0.68, "CCSD(T)": 0.65}, {"member": "e⁻ + SeOCl → SeO⁻ + Cl", "ωB97M-V": 0.85, "PBE0-D3(BJ)": 0.98, "r²SCAN-D4": 1.07, "B2GP-PLYP-D3(BJ)": 0.84, "CCSD(T)": 0.81}, {"member": "e⁻ + SeO2Cl → SeO2⁻ + Cl", "ωB97M-V": -1.34, "PBE0-D3(BJ)": -1.13, "r²SCAN-D4": -0.99, "B2GP-PLYP-D3(BJ)": -1.38, "CCSD(T)": -1.34}], "agreement": {"margin": 0.05, "all methods": {"on_each_member's_sign": {"agree": 3, "disagree": 0}, "on_each_pair's_order": {"agree": 3, "disagree": 0}}, "PBE0-D3(BJ) against ωB97M-V": {"on_each_member's_sign": {"agree": 3, "disagree": 0}, "on_each_pair's_order": {"agree": 3, "disagree": 0}, "mean_difference": 0.14, "mean_absolute_difference_as_percent_of_the_mean_size": 14.3, "mean_absolute_difference_in_changes_between_members_as_percent_of_their_mean_size": 5.9}, "r²SCAN-D4 against ωB97M-V": {"on_each_member's_sign": {"agree": 3, "disagree": 0}, "on_each_pair's_order": {"agree": 3, "disagree": 0}, "mean_difference": 0.207, "mean_absolute_difference_as_percent_of_the_mean_size": 21.2, "mean_absolute_difference_in_changes_between_members_as_percent_of_their_mean_size": 13.7}, "B2GP-PLYP-D3(BJ) against ωB97M-V": {"on_each_member's_sign": {"agree": 3, "disagree": 0}, "on_each_pair's_order": {"agree": 3, "disagree": 0}, "mean_difference": -0.0367, "mean_absolute_difference_as_percent_of_the_mean_size": 3.8, "mean_absolute_difference_in_changes_between_members_as_percent_of_their_mean_size": 2.3}, "CCSD(T) against ωB97M-V": {"on_each_member's_sign": {"agree": 3, "disagree": 0}, "on_each_pair's_order": {"agree": 3, "disagree": 0}, "mean_difference": -0.0433, "mean_absolute_difference_as_percent_of_the_mean_size": 4.4, "mean_absolute_difference_in_changes_between_members_as_percent_of_their_mean_size": 4.1}}}]}